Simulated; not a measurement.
{"formula": "KFeO2", "space_group": "Pbca", "property": "relaxed structure and ground state", "method": {"name": "vdW-DF2", "program": "VASP 6.6.1", "in_general": "The crystal is relaxed with density functional theory in VASP, a plane-wave PAW code, using vdW-DF2, a nonlocal van der Waals functional, with spin. DFT starts from a learned potential's guess (PET-MAD or PET-OMat) where that lies near the starting structure, and from the starting structure too where the guess goes far. A few collinear magnetic orders are tried wherever a moment survives, and the relaxation keeps the starting symmetry unless such an order lowers it. All this is at 0 K, for perfectly ordered crystals, without zero-point energy, spin–orbit coupling or a Hubbard U. VASP gives the energies, forces and stresses, and our own optimiser moves the atoms and the cell, with the stress corrected for the finite cutoff.", "caveats": ["This functional's exchange is a GGA's, which makes a magnetic insulator's gap far too narrow, or closes it. In our test rev-vdW-DF2 gave NiCl₂ 1.0 eV, where HSE06 gave 4.2."]}, "notes": ["This functional's exchange is a GGA's, which makes a magnetic insulator's gap far too narrow, or closes it. In our test rev-vdW-DF2 gave NiCl₂ 1.0 eV, where HSE06 gave 4.2."], "structure": {"cell": {"a": 5.699, "b": 11.399, "c": 16.182}, "sites": [["K", "8c", 0.1739, 0.2322, 0.1871], ["K", "8c", 0.2568, 0.007, 0.5641], ["Fe", "8c", 0.1952, 0.233, 0.4373], ["Fe", "8c", 0.2341, 0.5118, 0.8122], ["O", "8c", 0.0783, 0.5225, 0.2191], ["O", "8c", 0.1229, 0.721, 0.0301], ["O", "8c", 0.1907, 0.5834, 0.4042], ["O", "8c", 0.2266, 0.1699, 0.8434]], "relaxed_in": "vdW-DF2", "starting_structure": "a measured one from the Crystallography Open Database", "before_relaxation": {"space_group": "Pbca", "cell": {"a": 5.577, "b": 11.227, "c": 15.89}, "sites": [["K", "8c", 0.184, 0.238, 0.18], ["K", "8c", 0.242, 0.008, 0.572], ["Fe", "8c", 0.215, 0.237, 0.435], ["Fe", "8c", 0.243, 0.506, 0.817], ["O", "8c", 0.068, 0.519, 0.216], ["O", "8c", 0.091, 0.711, 0.017], ["O", "8c", 0.157, 0.584, 0.404], ["O", "8c", 0.218, 0.169, 0.839]]}}, "values": {"volume_Å3_per_atom": 16.43, "density_g_per_cm3": 3.21, "formation_energy_eV_per_atom": -1.858, "band_gap_eV": 1.58, "least_direct_gap_eV": 1.58, "magnetic_order": "antiferromagnetic", "net_spin_moment_μB_per_formula_unit": 0.0, "largest_atomic_spin_moment_μB": 3.23}, "measured": ["Measured at an unlisted temperature: a = 5.577 Å, b = 11.227 Å and c = 15.890 Å (Tomkowicz and Szytuła, Journal of Physics and Chemistry of Solids 38, 1117, 1977; COD 1530885). The relaxed volume is 5.7% larger. In the measured cell, the relaxed fractional coordinates put every atom within 0.30 Å of its measured place. One K atom's nearest Fe in the measured crystal lies at 3.19 Å, and in the relaxed one those two lie 3.39 Å apart. One K atom's 2 nearest K in the measured crystal lie at a mean of 3.31 Å, and in the relaxed one the same atoms lie at a mean of 3.50 Å. Either the calculation or the measurement may be at fault, since published coordinates are often much less sure than the cell."], "notes_on_the_results": {"notes": ["Relaxed KFeO₂: space group Pbca, 64 atoms in the primitive cell, 16.43 Å³ per atom, 3.21 g/cm³", "Neighbours: K1 has 8 O at 2.78 to 3.39 Å, 2 Fe at 3.39 and 3.46 Å and 1 K at 3.40 Å [2 more O at 3.94 to 3.98 Å]. K2 has 8 O (4 at 2.73 to 2.76 and 4 at 3.22 to 3.60 Å), 3 Fe (1 at 3.31, 1 at 3.44 and 1 at 3.53 Å) and 4 K at 3.40 to 3.61 Å [1 more O at 3.85 Å]. Fe1 and Fe2 have 4 O at 1.89 to 1.90 Å [FeO₄ tetrahedron, angles 105 to 115°]. O1 and O4 have 2 Fe at 1.89 Å (135 to 142° apart) and 4 K (2 at 2.73 to 2.83 and 2 at 3.18 to 3.59 Å). O2 has 2 Fe at 1.89 and 1.90 Å (136° apart) and 3 K (1 at 2.76, 1 at 2.79 and 1 at 3.22 Å). O3 has 2 Fe at 1.89 and 1.90 Å (131° apart) and 4 K at 2.73 to 3.43 Å. The shortest Fe–Fe distance is 3.46 Å.", "DFT ends in this structure from the starting structure. From a learned potential's guess it ends with 56 of the 64 atoms over 0.15 Å from their places here, by up to 0.57 Å for O. That is 16 meV lower for all 64 atoms together.", "Formation energy: −1.858 eV per atom, from bcc K (space group Im-3m), ferromagnetic bcc Fe (space group Im-3m) and O₂ molecules.", "Magnetism: antiferromagnetic, with no net moment. Spins are opposed in all of the Fe1–Fe2 pairs at 3.46 Å and in all of the Fe2–Fe2 pairs at 3.49 Å. The spins form alternating (001) layers, 2.0 Å apart. The pairs that O bridges at over 140° are Fe–O–Fe at 3.57 Å (142°), all opposed. The moments within atomic spheres, whose radii are about 0.4 of each atom's shortest bond and so grow with it, are Fe1 ±3.23, Fe2 ±3.21 μB. A doubled cell would be over our limit of 80 atoms, so spins that are one cell apart were parallel in every start.", "This is the lowest state found from nine collinear starts. On the structure relaxed from parallel spins, rougher runs with fewer k-points give the states these energies in meV per Fe, by the share of pairs that are opposed: this order (all of Fe1–Fe2 at 3.49 Å, all of Fe2–Fe2 at 3.53 Å, all of Fe1–Fe1 at 3.55 Å and all of Fe1–Fe2 at 3.60 Å), −553; none of Fe1–Fe2 at 3.49 Å, all of Fe2–Fe2 at 3.53 Å, all of Fe1–Fe1 at 3.55 Å and all of Fe1–Fe2 at 3.60 Å, −437; all of Fe1–Fe2 at 3.49 Å, all of Fe2–Fe2 at 3.53 Å, none of Fe1–Fe1 at 3.55 Å and all of Fe1–Fe2 at 3.60 Å, −430; parallel, 0. With each relaxed and with the full k-points, this state lies 605 meV per Fe below parallel spins. The list leaves out further states, from −429 up.", "Band gap (vdW-DF2): 1.58 eV, direct, at a point near k = (0.4, 0, 0). Here k is in the reciprocal axes of the conventional cell."]}, "run_times": {"this_calculation": ["The learned potential PET-OMat, first guess at the structure, which DFT may not use (64 atoms): 15 s on 4 vCPUs (AMD EPYC).", "VASP, vdW-DF2 single point, 27 runs (64 atoms): from 11 min (8 k-points, light settings) to 83 min (32 k-points, spin-polarised) on 32 vCPUs, summing to 15 h.", "The learned potential PET-OMat, finite-difference Hessian to precondition DFT's relaxation, 5 runs (64 atoms): 14 to 21 s each on 4 vCPUs, summing to 87 s.", "VASP, vdW-DF2 relaxation, 5 runs (64 atoms, spin-polarised): from 61 min (6 k-points, 4 steps) to 4.3 h (8 k-points, 10 steps) on 32 vCPUs (AMD EPYC), summing to 14 h.", "VASP, vdW-DF2 single point with band energies (64 atoms, 30 k-points, bands at 52 k-points, spin-polarised): 5.1 h on 32 vCPUs (AMD EPYC).", "Together these used 1082 vCPU-hours."]}}